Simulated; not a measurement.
{"formula": "PdCrF6", "space_group": "P-1", "property": "band gap and magnetic moments under pressure", "method": {"name": "r²SCAN+U (U = 1 eV on Cr), from cells of slightly less and more volume with the shape and atoms relaxed, at 0 K", "program": "dft", "known_error": "In our tests of r²SCAN on nine mostly stiff crystals without moments, the gap's dE/d ln V was on average 1.0 eV from the measured one and its dE/dP 7 meV per GPa, though a soft crystal's error per GPa can be many times that, and those tests say nothing of a magnet's slopes."}, "notes": ["The remaining notes are on the crystal's structure and ground state.", "r²SCAN+U can choose the wrong magnetic order, or give one to a crystal that really has none."], "caution": "Some of these results are doubtful; see the notes after them.", "structure": {"cell": {"a": 4.885, "b": 4.906, "c": 5.301, "alpha": 63.32, "beta": 89.68, "gamma": 61.19}, "sites": [["Pd", "1a", 0, 0, 0], ["Cr", "1f", 0.5, 0, 0.5], ["F", "2i", 0.1105, 0.1503, 0.253], ["F", "2i", 0.2517, 0.1565, 0.7422], ["F", "2i", 0.4269, 0.4607, 0.2674]], "relaxed_in": "r²SCAN+U (U = 1 eV on Cr)", "starting_structure": "a calculated one, made by putting other elements into a structure from the Materials Project or the Crystallography Open Database and relaxing it with the learned potential PET-OMat"}, "values": {"gap_slope_with_pressure_meV_per_GPa": 2.8, "gap_slope_with_log_volume_eV": -0.14, "least_direct_gap_slope_with_log_volume_eV": -0.41, "log_moment_slope_with_log_volume": 0.02, "hydrostatic_bulk_modulus_GPa": 47.7}, "ground_state": {"method": "r²SCAN+U", "program": "dft", "energy_above_hull_meV_per_atom": 42, "band_gap_eV": 0.79, "magnetic_order": "antiferromagnetic"}, "notes_on_the_results": {"notes": ["With 2% less and more volume (steps of 0.02 in ln V), and the shape and atoms relaxed, in the same magnetic order, the pressure changes by +1.03 and −0.88 GPa, which is a bulk modulus of 47.7 GPa. Each 1% of volume changes a by 0.42%, b by 0.54% and c by 0.18%, and the angles too.", "The r²SCAN+U gap changes by +2 meV when squeezed and by −4 meV when stretched, so dE/d ln V is −0.14 eV and dE/dP is 2.8 meV per GPa.", "The least direct gap changes by +8 meV when squeezed and by −8 meV when stretched, so its dE/d ln V is −0.41 eV and its dE/dP is 8.7 meV per GPa.", "The integral of the spin density's size, which is 0.49 μB per atom, changes by −0.04% when squeezed and by +0.04% when stretched, so d ln m/d ln V is 0.02.", "A slope of under 1 eV in the volume is within the method's error, so even its sign is unsure.", "The remaining notes are on the crystal's structure and ground state.", "The crystal has moments on Pd, which has no U, and in our tests on such compounds the gap in r²SCAN+U was typically a third of HSE06's."]}, "run_times": {"this_property": ["r²SCAN+U relaxation in a fixed cell, 9 runs (16 atoms, 210 k-points, spin-polarised): from 19 s (1 step) to 43 s (5 steps) on 16 vCPUs (AMD EPYC), summing to 5.0 min.", "r²SCAN+U single point with band energies, 3 runs (16 atoms, 210 k-points, bands at 75 k-points, spin-polarised): 21 to 23 s each on 16 vCPUs (AMD EPYC), summing to 66 s.", "Together these used 98 vCPU-minutes."]}}